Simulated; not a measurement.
{"formula": "LuI3", "space_group": "R-3", "property": "band gap", "method": {"name": "HSE06, without phonons or spin–orbit coupling, but for the values that name the coupling", "program": "dft", "known_error": "In our tests on 150 semiconductors to which it gave 1 to 4 eV, HSE06 missed the measured gap by 0.3 eV on average, and was up to about 1 eV too narrow in ionic ones."}, "notes": ["HSE06's band edges were sought on its k-mesh, at points where the ground state's bands lie at or near their edges, and where its own levels pointed to a narrower gap. So a place that symmetry doesn't fix is usually taken from those bands, and is only rough.", "The change that spin–orbit coupling makes to the gap is from HSE06 made self-consistent with it.", "In our tests on 16 gaps under 4 eV, HSE06 with the coupling was 0.2 eV narrower than measured on average, and it can be 1 eV narrower in an ionic crystal.", "Coordinates of k are in the reciprocal axes of the conventional cell."], "caution": "The crystal's structure or ground state is in some doubt; see the notes after the results.", "structure": {"cell": {"a": 7.357, "c": 20.705}, "sites": [["Lu", "6c", 0, 0, 0.1664], ["I", "18f", 0.0008, 0.3433, 0.4168]], "relaxed_in": "r²SCAN+rVV10", "starting_structure": "a calculated one from the Alexandria database"}, "values": {"band_gap_eV": 3.89, "gap_type": "indirect", "valence_top_at": "Γ", "conduction_bottom_at": "near k = (0.5, −0.49, 0.12)", "least_direct_gap_eV": 4.16, "least_direct_gap_at": "zone-boundary point k = (0.5, 0, 0.5)", "band_gap_with_spin_orbit_eV": 3.51, "least_direct_gap_with_spin_orbit_eV": 3.95}, "measured": ["Measured: band gap 4.2 eV."], "ground_state": {"method": "r²SCAN+rVV10", "program": "dft", "energy_above_hull_meV_per_atom": 0, "band_gap_eV": 3.29, "band_gap_with_spin_orbit_eV": 2.95, "magnetic_order": "none"}, "notes_on_the_results": {"notes": ["The remaining notes are on the crystal's structure and ground state.", "Learned potentials relaxed some other structures of this formula and put them higher, and DFT didn't calculate them, so one may still be lower."]}, "run_times": {"this_property": ["HSE06 single point with band energies, 2 runs (8 atoms, 16 k-points): 19 s (bands at 2 k-points) and 30 s (bands at 3 k-points) on 16 vCPUs (Intel Xeon).", "HSE06+SOC single point with band energies (8 atoms, 16 k-points, bands at 2 k-points): 85 s on 32 vCPUs (Intel Xeon).", "Together these used 58 vCPU-minutes."]}}